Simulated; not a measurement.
{"formula": "Rb2AgBiCl6", "space_group": "I4/m", "property": "relaxed structure and formation energy", "method": {"name": "r²SCAN+rVV10", "program": "dft"}, "notes": ["A learned potential took the relaxation's first steps, and DFT finished it. No distortion of lower symmetry was looked for, except any that an order of spins or orbitals brings, so the crystal may be unstable against one.", "The values with spin–orbit coupling rest on a further run, with no atom moved. All the others leave it out. In our tests on four compounds of Pb, formation energies lay 0.12 eV per atom below measured enthalpies on average without the coupling, and 0.03 below with it.", "The hull is built from a list of measured and predicted phases of these elements, in the same method. Most of those were relaxed by a learned potential and then loosely by DFT, which in a few left the potential's cell as it was.", "In our tests the cohesive energies of 22 transition metals missed by 0.4 eV per atom on average, and a compound carries its elements' errors in proportion.", "Without spin–orbit coupling, which lowers free atoms of Tl, Pb, Bi and Po, the cohesive energy is too high.", "A label such as Cl1 counts that element's sites, in the structure's order.", "The formation energy is relative to bcc Rb, fcc Ag, rhombohedral Bi and Cl₂ molecules.", "r²SCAN+rVV10 puts Cu's and Ag's filled d levels too high, so such a compound's gap is typically 1 to 2 eV too narrow, and can close.", "With spin–orbit coupling a gap in r²SCAN+rVV10 is usually too narrow, so it needn't be nearer the real one than the gap without."], "values": {"formation_energy_eV_per_atom": -1.597, "energy_above_hull_meV_per_atom": 12, "cohesive_energy_eV_per_atom": 3.12, "band_gap_eV": 2.48, "gap_is_direct": false, "least_direct_gap_eV": 3.23, "density_g_per_cm3": 3.96, "volume_Å3_per_atom": 29.37, "magnetic_order": "none", "formation_energy_with_spin_orbit_eV_per_atom": -1.555, "band_gap_with_spin_orbit_eV": 1.89, "least_direct_gap_with_spin_orbit_eV": 2.21, "dimensions_of_bonding": 3, "is_polar": false, "nearest_neighbours_Å": {"Ag–Cl": 2.65, "Bi–Cl": 2.7, "Rb–Cl": 3.34}, "neighbours": {"Rb": "8 Cl (4 at 3.34 and 4 at 3.66 Å) [4 more Cl at 4.26 Å]", "Ag": "6 Cl (4 at 2.65 and 2 at 2.76 Å) [AgCl₆ octahedron]", "Bi": "6 Cl (4 at 2.70 and 2 at 2.71 Å) [BiCl₆ octahedron]", "Cl1": "1 Bi at 2.71 Å, 1 Ag at 2.76 Å (Bi–Cl–Ag 180°) and 4 Rb at 3.66 Å", "Cl2": "1 Ag at 2.65 Å, 1 Bi at 2.70 Å (Ag–Cl–Bi 151°) and 2 Rb at 3.34 Å"}, "lowest_mixture_of_other_formulas": [{"formula": "Rb2BiCl5", "space_group": "Pnma", "share_of_atoms": 0.8, "formation_energy_eV_per_atom": -1.843, "structure_is_from": "Alexandria"}, {"formula": "AgCl", "space_group": "Fm-3m", "share_of_atoms": 0.2, "formation_energy_eV_per_atom": -0.673, "structure_is_from": "the Materials Project"}], "energy_above_that_mixture_meV_per_atom": 12}, "structure": {"cell": {"a": 7.328, "c": 10.938}, "sites": [["Rb", "4d", 0, 0.5, 0.25], ["Ag", "2a", 0, 0, 0], ["Bi", "2b", 0, 0, 0.5], ["Cl", "4e", 0, 0, 0.252], ["Cl", "8h", 0.1827, 0.3126, 0]], "relaxed_in": "r²SCAN+rVV10", "before_relaxation": {"source": "a calculated one from the Open Quantum Materials Database", "space_group": "P-1", "cell": {"a": 7.43, "b": 7.474, "c": 7.617, "alpha": 60.71, "beta": 61.03, "gamma": 89.9}, "sites": [["Rb", "2i", 0.2456, 0.7434, 0.4999], ["Ag", "1a", 0, 0, 0], ["Bi", "1e", 0.5, 0.5, 0], ["Cl", "2i", 0.1824, 0.3075, 0.0071], ["Cl", "2i", 0.2471, 0.2718, 0.4932], ["Cl", "2i", 0.3215, 0.8239, 0.9789]]}}, "notes_on_the_results": {"notes": ["The crystal's relaxation began in space group P-1 with 10 atoms in the primitive cell, and ended within 0.03 Å of the higher symmetry of space group I4/m.", "Through its 6 Cl, Ag shares corners with 6 Bi. Through its 6 Cl, Bi shares corners with 6 Ag. That count leaves out Rb.", "Another structure of this formula, one from OQMD in space group P2_1/c, lies 4 meV per atom below the crystal, which counts as a tie, and has nearly the same volume.", "No moments survive from a start with parallel spins.", "The band gap is indirect, from the zone-boundary point k = (0.5, 0.5, 0) to the zone-boundary point k = (0.5, 0, 0.5). The least direct gap lies at a point near k = (0.5, 0.28, 0.44). Here k is in the reciprocal axes of the conventional cell."], "on_the_method": {"known_error": "On compounds with a large volume per atom in our tests, it missed measured formation enthalpies by 0.06 eV per atom and volumes by 1.7% on average. Its competing phases and elements may have used any of our builds. Put on one zero, their energies agreed within 0.13 meV per atom in nine of ten, but about one magnetic run in fifty ended in another state."}}, "run_times": {"relaxation_and_ground_state": ["The learned potential PET-MAD, first guess at the structure, which DFT may not use (10 atoms): 11 s on 4 vCPUs (Intel Xeon).", "r²SCAN+rVV10 single point, 2 runs (10 atoms, 3×3×3 k-mesh): 13 s and 19 s (spin-polarised) on 4 vCPUs (Intel Xeon).", "r²SCAN+rVV10 relaxation, 2 runs (10 atoms): 13 s (3×3×3 k-mesh, 7 steps) and 19 s (5×5×5 k-mesh, 2 steps) on 16 vCPUs (Intel Xeon).", "r²SCAN+rVV10 single point with band energies, 2 runs (10 atoms, 36 k-points): 10 s (bands at 57 k-points) and 13 s (bands at 114 k-points) on 16 vCPUs (Intel Xeon).", "r²SCAN+rVV10+SOC single point with band energies, 2 runs (10 atoms, 3×3×3 k-mesh): 7 s (bands at 10 k-points) and 11 s (with a search for the band edges over many further k-points) on 16 vCPUs.", "Together these used 22 vCPU-minutes."]}}